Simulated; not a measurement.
{"fragment": "CH3N(CH3)CH2CN(CH3)CH3", "formula": "C6H14N2", "face": "NiAl(110)", "about": "Part of a network of reactions for the thermal atomic layer deposition of NiAl on itself. The slab was cut from the crystal at rev-vdW-DF2's lattice (a = 2.881 Å), and is 6.2 Å thick, with its lowest 50% of atoms held and Al and Ni outermost. In rev-vdW-DF2 it had the lowest surface energy of 8 endings of 5 low-index faces that aren't polar, each in its smallest cell, at chemical potentials midway between those of the film's equilibria with its two neighbouring solids. In rev-vdW-DF2's tests of this slab with Cl, CO and an adatom, a finer k-mesh than the energies' moved an energy of adsorption by up to 0.02 eV (1.2%), a wider cell (where the site was the same) by 0.01 eV (1.1%), and more held layers by 0.04 eV (2.9%), where the percentages are of those energies' mean size.", "method": "Plane-wave PAW DFT. rev-vdW-DF2 made the structures and vibrations, from starts that learned potentials proposed, and r²SCAN+rVV10, optB88-vdW and RPBE are single points on those structures. optB88-vdW is close kin to rev-vdW-DF2, so their agreement shows little, and RPBE has no dispersion, so it binds large fragments too weakly. A star marks what is adsorbed. Each fragment is alone in its cell on a clean face, where a film that grows is crowded and rough. Energies are electronic, with no zero-point energy unless they say so. The slab is Al32Ni32, with its lowest 32 atoms held, in a cell of 0.94 nm² by 22.5 Å, with a dipole correction. Its k-mesh is 2×2 shifted for structures and 3×3 for energies, which are extrapolated from a Gaussian smearing of 0.2 eV. Each energy had a search for lower electronic states. rev-vdW-DF2's also tested for a magnet, and the other methods have spin only where it found one. Free molecules and solids were relaxed in rev-vdW-DF2 too, in cells and meshes of their own, and each method has one cutoff for them and the slab. Atoms count as bonded within 1.22 times the sum of their covalent radii plus 0.1 Å, and hollows of different stacking aren't told apart. Wavenumbers are with the slab held still, so by the reduced mass the stretch of a bond to one of its atoms is too low, by up to about half where that atom is much the lighter.", "search": "The learned potential PET-MAD relaxed 112 starts, which were made by docking it at random sites. It then tried 96 changes to the lowest. Another learned potential relaxed 144 more starts. DFT relaxed 4 of the proposed structures.", "known_errors": ["Against 9 binding energies of H, O and small molecules on Ru, Rh and Ir, derived from measurements, the mean absolute error was 0.33 eV (29% of the mean size) in rev-vdW-DF2, 0.49 (43%) in r²SCAN+rVV10, 0.33 (29%) in optB88-vdW and 0.29 (25%) in RPBE. In rev-vdW-DF2, all of them were too strong. RPBE's error is mostly that of NH₃ and two alkanes, which it binds too weakly or not at all. In rev-vdW-DF2, 7 differences between them of over 0.2 eV (0.61 on average) were 25% off, and 100% had the right sign. So rev-vdW-DF2 missed our pass mark (0.2 eV and 25%, with differences under 50% off and 85% right in sign). Trends between faces are barely tested. No measured case had a halogen, a precursor or a large ligand, or was on Mo or a compound.", "A random 75 early fragments were searched again, about three times as hard and from another seed. In rev-vdW-DF2 that found a state over 0.1 eV lower (3% of a mean formation energy) in 6 of them, by at most 0.8 eV. The larger ones among them had had about 50 to 65 starts on PET-MAD, where later ones have 112."], "formation_energy_eV": {"reaction": "6 CH4(g) + 2 NH3(g) → CH3N(CH3)CH2CN(CH3)CH3* + 8 H2(g)", "rev-vdW-DF2": 5.39, "r²SCAN+rVV10": 6.07, "optB88-vdW": 5.25, "RPBE": 8.54, "range": "3.29 eV, 52% of their mean size (0.82 eV without RPBE)", "signs": "agree"}, "in_rev-vdW-DF2": {"bonded": "N to 1 Al (×2); C to 1 Al and 1 Ni", "bonds_to_the_slab_Å": {"N5–Al(s)": [2.1], "C10–Ni(s)": [1.97], "C10–Al(s)": [2.06], "N14–Al(s)": [2.21]}, "own_bonds_Å": {"C1–N5": 1.48, "N5–C6": 1.48, "N5–C10": 1.52, "C10–C11": 1.53, "C11–N14": 1.53, "N14–C15": 1.48, "N14–C19": 1.48}, "bader_charge_e": -1.21, "bader_charges_e": {"C1": 0.28, "N5": -1.11, "C6": 0.28, "C10": -0.54, "C11": 0.25, "N14": -1.07, "C15": 0.28, "C19": 0.29}, "work_function_eV": {"clean": 4.89, "with_it": 3.29}, "d_band_centre_of_the_bonded_atoms_when_clean_eV": -1.53, "largest_move_of_a_slab_atom_Å": 0.25, "wavenumbers_cm-1": "88 106 111 161 185 195 204 218 236 258 272 284 300 325 346 429 436 465 479 563 610 725 776 888 906 961 981 999 1001 1063 1071 1132 1136 1146 1158 1183 1200 1261 1337 1365 1372 1384 1396 1404 1408 1418 1421 1428 1433 1439 1440 1455 2856 2894 2898 2901 2902 2906 2971 2975 2983 2990 2991 3000 3014 3035", "poses_and_their_eV_above_it_on_the_structures_mesh": [["N to 1 Al (×2); C to 1 Al and 1 Ni", 0.0], ["N to 1 Al (×2); C to 1 Al and 2 Ni", 0.07], ["N to 1 Al; C to 1 Al and 1 Ni", 0.2], ["N to 1 Ni; C to 1 Al and 1 Ni; N to 1 Al", 0.34]], "structure_Å": "C1 0.00 0.00 2.87; H2 0.13 -0.93 2.30; H3 0.99 0.40 3.14; H4 -0.56 -0.21 3.80; N5 -0.72 0.99 2.04; C6 -0.82 2.25 2.82; H7 0.20 2.58 3.09; H8 -1.40 2.10 3.74; H9 -1.28 3.03 2.19; C10 -2.02 0.45 1.46; C11 -3.15 0.19 2.46; H12 -3.53 -0.83 2.30; H13 -2.80 0.25 3.51; N14 -4.41 1.05 2.37; C15 -5.50 0.36 3.11; H16 -5.66 -0.64 2.69; H17 -5.24 0.27 4.18; H18 -6.42 0.94 3.00; C19 -4.22 2.37 2.99; H20 -3.99 2.27 4.07; H21 -5.13 2.97 2.86; H22 -3.39 2.90 2.50; Al(s) 0.06 1.33 0.12; Al(s) -1.65 -1.03 0.07; Ni(s) -2.54 1.41 -0.19; Al(s) -4.94 1.29 0.25"}, "run_times": ["a search for a fragment's poses with the learned potential PET-MAD (86 atoms): 507 s on 16 vCPUs (AMD EPYC).", "relaxations with a learned potential, and not DFT (86 atoms): 21 s on one shared H100.", "rev-vdW-DF2 relaxation of a slab, 5 runs (64 to 86 atoms): 23 to 270 s each on 16 vCPUs (AMD EPYC, Intel Xeon).", "rev-vdW-DF2 single point on a slab, with a search for lower electronic states, 4 runs (64 to 86 atoms): 11 to 607 s each on 16 vCPUs (AMD EPYC, Intel Xeon).", "r²SCAN+rVV10 single point on a slab, with a search for lower electronic states, 2 runs (64 to 86 atoms): 71 to 76 s each on 16 vCPUs (AMD EPYC).", "optB88-vdW single point on a slab, with a search for lower electronic states, 2 runs (64 to 86 atoms): 18 to 40 s each on 16 vCPUs (AMD EPYC, Intel Xeon).", "RPBE single point on a slab, with a search for lower electronic states, 2 runs (64 to 86 atoms): 17 to 44 s each on 16 vCPUs (AMD EPYC, Intel Xeon).", "rev-vdW-DF2 force constants of an adsorbate by finite differences in the DFT code, 4 runs (86 atoms): 329 to 904 s each on 16 vCPUs (AMD EPYC, Intel Xeon)."]}